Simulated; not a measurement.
{"formula": "LaFeIn", "space_group": "C2/m", "property": "relaxed structure and formation energy", "method": {"name": "r²SCAN", "program": "dft", "known_error": "On magnetic metals in our tests, it missed measured formation enthalpies by 0.08 eV per atom and volumes by 2% on average. Its competing phases and elements may have used any of our builds. Put on one zero, their energies agreed within 0.13 meV per atom in nine of ten, but about one magnetic run in fifty ended in another state."}, "notes": ["A learned potential took the relaxation's first steps, and DFT finished it. No distortion of lower symmetry was looked for, except any that an order of spins or orbitals brings, so the crystal may be unstable against one.", "The hull is built from a list of measured and predicted phases of these elements, in the same method. Most of those were relaxed by a learned potential and then loosely by DFT, which in a few left the potential's cell as it was.", "In our tests the cohesive energies of 22 transition metals missed by 0.4 eV per atom on average, and a compound carries its elements' errors in proportion.", "The states at the Fermi level are averaged over about 0.1 eV.", "The formation energy is relative to double hcp La, ferromagnetic bcc Fe and tetragonal In.", "Our list of phases has no other structure of this formula, so none was compared.", "r²SCAN puts the magnetic metals Cr, Fe and Co too low in energy beside many of their compounds, so one that has been made can seem unstable, most of all where that element is among its competing phases. In our tests, the formation energies of CoSb, Co₂P, Zr₂Co, HfCo₂, FeGe, FeSi and Cr₃Si lay about 0.1 to 0.2 eV per atom above measured ones, but those of Pt's alloys with Cr or Fe (CrPt₃, FePt, FePt₃ and Fe₃Pt) lay about as far below.", "r²SCAN can give a metal moments that are too large, or that the real one lacks, and can choose the wrong order."], "structure": {"cell": {"a": 13.034, "b": 4.375, "c": 5.299, "beta": 106.75}, "sites": [["La", "4i", 0.1266, 0, 0.3238], ["Fe", "4i", 0.2135, 0, 0.8992], ["In", "4i", 0.4183, 0, 0.2066]], "relaxed_in": "r²SCAN", "before_relaxation": {"source": "a calculated one from the Alexandria database", "space_group": "C2/m", "cell": {"a": 12.392, "b": 4.439, "c": 5.213, "beta": 102.16}, "sites": [["La", "4i", 0.1318, 0, 0.3157], ["Fe", "4i", 0.2118, 0, 0.9007], ["In", "4i", 0.4182, 0, 0.2077]]}}, "values": {"formation_energy_eV_per_atom": -0.206, "energy_above_hull_meV_per_atom": 234, "cohesive_energy_eV_per_atom": 3.87, "band_gap_eV": 0.0, "states_at_fermi_level_per_eV_per_atom": 0.41, "unenhanced_sommerfeld_coefficient_mJ_per_K2_per_mol_of_atoms": 0.96, "density_g_per_cm3": 7.11, "volume_Å3_per_atom": 24.11, "magnetic_order": "antiferromagnetic", "kind_of_order_is_decided_in_this_method": true, "net_moment_μB_per_formula_unit": 0.0, "dimensions_of_bonding": 3, "is_polar": false, "nearest_neighbours_Å": {"Fe–Fe": 2.5, "Fe–In": 2.7, "La–Fe": 2.8}, "neighbours": {"La": "4 Fe (1 at 2.80, 1 at 2.93 and 2 at 3.46 Å, the nearest two 135° apart), 6 In (2 at 3.40, 2 at 3.48 and 2 at 3.49 Å) and 3 La (2 at 3.89 and 1 at 4.02 Å)", "Fe": "2 Fe at 2.50 Å, 3 In (1 at 2.70 and 2 at 2.74 Å) and 4 La (1 at 2.80, 1 at 2.93 and 2 at 3.46 Å)", "In": "3 Fe (1 at 2.70 and 2 at 2.74 Å), 2 In at 3.22 and 3.47 Å and 6 La (2 at 3.40, 2 at 3.48 and 2 at 3.49 Å)"}, "lowest_mixture_of_other_formulas": [{"formula": "LaIn", "space_group": "I4/mmm", "share_of_atoms": 0.667, "formation_energy_eV_per_atom": -0.66, "structure_is_from": "our own calculations"}, {"formula": "Fe", "share_of_atoms": 0.333}], "energy_above_that_mixture_meV_per_atom": 234}, "run_times": {"relaxation_and_ground_state": ["The learned potential PET-OMat, first guess at the structure, which DFT may not use (6 atoms): 9 s on 4 vCPUs (AMD EPYC).", "r²SCAN single point, 5 runs (6 atoms): from 17 s (72 k-points, spin-polarised) to 65 s (324 k-points, spin-polarised, light settings) on 4 vCPUs (Intel Xeon), summing to 2.6 min.", "r²SCAN single point, 16 runs (spin-polarised): from 12 s (6 atoms, 384 k-points, light settings) to 90 s (12 atoms, 192 k-points, light settings) on 16 vCPUs (Intel Xeon), summing to 7.1 min.", "r²SCAN relaxation, 2 runs (spin-polarised): 26 s (12 atoms, 140 k-points, 6 steps) and 42 s (6 atoms, 288 k-points, 8 steps) on 16 vCPUs (Intel Xeon).", "r²SCAN single point with band energies (12 atoms, 294 k-points, bands at 226 k-points, spin-polarised): 43 s on 16 vCPUs (Intel Xeon).", "Together these used 2.6 vCPU-hours."]}}